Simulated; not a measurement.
{"formula": "TlTbTe2", "space_group": "R-3m", "property": "Seebeck coefficient against doping and temperature", "of": {"carriers": "holes"}, "method": {"name": "Boltzmann equation at a constant relaxation time, on HSE06's bands without spin–orbit coupling, as our own script fitted them to its levels and r²SCAN's", "program": "Our DFT code and BoltzTraP2 26.3.1", "known_error": "In our tests on 16 doped crystals with gaps under 1 eV in r²SCAN, it missed 66 measured coefficients by 20 μV/K in the median, and nine in ten by under 70. Those tests were with spin–orbit coupling. Our checks add no k-points between the lines that a note describes, so a value can occasionally be off by several times what they show, above all where many bands cross near an edge, as in a supercell."}, "notes": ["Each mass is that of one parabolic band with as many holes and the same conductivity or Seebeck coefficient. Those are of the holes alone, and count the undoped crystal's own among them.", "The values without an axis are for grains of all orientations side by side.", "While one sign of carrier conducts, the coefficient depends on how the relaxation time changes with energy, and not on its length. The second set of values has scattering in proportion to the density of states, which in doped crystals missed measurements by more, nearly always falling short, and sometimes had the wrong sign.", "The highest power factor is sought among the dopings of 10¹⁷ to 10²¹ per cm³ that give the coefficient the carriers' own sign, and leave the Fermi level within 0.5 eV of the gap.", "Doping only moves the Fermi level in the static crystal's bands, which is crude at 10²¹ per cm³. Phonon drag and polarons are left out, and whether the crystal can be so doped or so heated isn't calculated.", "The remaining notes are on the crystal's structure and ground state.", "Tb is calculated as trivalent, with its 4f electrons held in the core, so their moment and levels are left out. Its PAW file is pslibrary's, regenerated with an added f projector that was set by agreement with VASP.", "Without spin–orbit coupling, a narrow gap in r²SCAN+rVV10 of a compound of Sb, Te, Hg or Tl can be too wide as well as too narrow.", "With spin–orbit coupling a gap in r²SCAN+rVV10 is usually too narrow, so it needn't be nearer the real one than the gap without.", "The ground state's values with spin–orbit coupling are our DFT code's without it, plus the changes that VASP finds in r²SCAN, since our DFT code can't add it with our PAW files that hold 4f electrons in the core."], "caution": "Some of these results are doubtful; see the notes after them.", "structure": {"cell": {"a": 4.416, "c": 24.267}, "sites": [["Tl", "3a", 0, 0, 0], ["Tb", "3b", 0, 0, 0.5], ["Te", "6c", 0, 0, 0.2388]], "relaxed_in": "r²SCAN+rVV10", "starting_structure": "a calculated one from the Materials Project"}, "values": {"net_doping_per_cm3": [1e+18, 1e+19, 1e+20, 1e+21], "seebeck_coefficient_microvolt_per_K": {"300 K": [288, 117, 33, null], "600 K": [380, 194, 67, null], "900 K": [417, 247, 98, null]}, "seebeck_coefficient_with_scattering_by_density_of_states_microvolt_per_K": {"300 K": [241, null, 11, null], "600 K": [325, 141, 26, null], "900 K": [373, 186, 44, null]}, "seebeck_coefficient_by_axis_microvolt_per_K": {"a": {"300 K": [288, 118, 35, null], "600 K": [381, 195, 69, null], "900 K": [406, 249, 101, null]}, "c": {"300 K": [null, 117, 32, null], "600 K": [379, 192, 64, null], "900 K": [432, 244, 93, null]}}, "conductivity_over_relaxation_time_1e18_per_ohm_m_s": {"300 K": [0.14, 1.3, 10, null], "600 K": [0.13, 1.2, 10, null], "900 K": [0.12, 1.2, 9.7, null]}, "conductivity_over_relaxation_time_by_axis_1e18_per_ohm_m_s": {"a": {"300 K": [0.11, 1.1, 8.6, null], "600 K": [0.11, 1.0, 8.5, null], "900 K": [0.1, 0.96, 8.3, null]}, "c": {"300 K": [null, 1.8, 13, null], "600 K": [0.17, 1.7, 13, null], "900 K": [0.17, 1.6, 13, null]}}, "undoped_seebeck_coefficient_microvolt_per_K": {"600 K": 277, "900 K": 167}, "undoped_seebeck_coefficient_with_scattering_by_density_of_states_microvolt_per_K": {"600 K": 760, "900 K": 502}, "undoped_seebeck_coefficient_by_axis_microvolt_per_K": {"a": {"600 K": 27, "900 K": -16}, "c": {"600 K": 775, "900 K": 544}}, "undoped_conductivity_over_relaxation_time_1e18_per_ohm_m_s": {"600 K": 0.00088, "900 K": 0.031}, "undoped_conductivity_over_relaxation_time_by_axis_1e18_per_ohm_m_s": {"a": {"600 K": 0.00088, "900 K": 0.031}, "c": {"600 K": 0.00088, "900 K": 0.031}}, "undoped_carriers_of_each_sign_per_cm3": {"600 K": 4900000000000000.0, "900 K": 1.9e+17}, "fermi_level_below_the_valence_band_top_eV": {"300 K": [-0.02, 0.07, 0.33, null], "600 K": [-0.1, 0.04, 0.32, null], "900 K": [-0.2, 0.0, 0.3, null]}, "conductivity_mass_in_electron_masses": {"300 K": [0.2, 0.21, 0.28, null], "600 K": [0.22, 0.23, 0.28, null], "900 K": [0.24, 0.24, 0.29, null]}, "seebeck_mass_in_electron_masses": {"300 K": [0.2, 0.2, 0.24, null], "600 K": [0.21, 0.21, 0.24, null], "900 K": [0.22, 0.22, 0.25, null]}, "highest_power_factor_over_relaxation_time_1e10_W_per_m_K2_s": {"300 K": 1.8, "600 K": 5.1, "900 K": 9.5}, "doping_at_that_power_factor_per_cm3": {"300 K": 7e+18, "600 K": 3e+19, "900 K": 6e+19}, "seebeck_coefficient_at_that_power_factor_microvolt_per_K": {"300 K": 137, "600 K": 131, "900 K": 125}, "gap_of_these_bands_eV": 0.94}, "ground_state": {"method": "r²SCAN+rVV10", "program": "our DFT code", "energy_above_hull_meV_per_atom": 0, "magnetic_order_without_4f_moments": "none"}, "notes_on_the_results": {"notes": ["The bands are r²SCAN's, corrected by a fit to HSE06's own levels at 58 k-points. Near the edges the fit misses a point that is left out of it by about 2 meV, on average.", "The bands have a gap of 0.94 eV, against a gap of 0.75 eV in r²SCAN. The 4f electrons of Tb are held in the core. That leaves out their moments, which would scatter the carriers, and their levels, which may lie in the gap and trap them.", "Within 0.3 eV of their top, the valence bands have maxima at the zone-boundary point k = (0, 0, 1.5) (one valley). Here k is in the reciprocal axes of the conventional cell. Valleys with a barrier of under 15 meV between them count as one. Where two bands cross, the interpolation can make the crossing look like a valley.", "These bands leave out spin–orbit coupling, which our DFT code can't give with the PAW files that we made to hold 4f in the core. It would change the coefficient wherever it splits or moves a band's edge. In VASP's r²SCAN, the bands have a gap of 0.65 eV with it, and a gap of 0.77 eV without.", "The sums count the calculated bands' states within 1.2 eV of the band edges, with BoltzTraP2's limit on the Fermi function's argument (fd._FD_XMAX) set to 60. For the second set, our script finds the mean squared velocity at each energy in bins of 0.005 meV, on up to eight randomly shifted k-meshes.", "BoltzTraP2 interpolated the bands from 1,230 k-points that symmetry leaves distinct, and misses further points near the edges by about 1 meV. The crystal's lattice planes lie up to 8.1 Å apart, so each k-point near a band edge was put on a line of 16 across the zone, at right angles to those planes. As a check, the sums were repeated with lines of half as many, and with a Fourier series that is smoother from one line to the next, each time with other random shifts. That changes the given tables of Seebeck coefficients and conductivities by 4% or less, with a coefficient's size taken as at least 86 μV/K and at most 500. Any that it changes by over 5%, or doesn't give, is null, as is an axis's coefficient wherever its conductivity is. So is any mass or power factor that rests on one, or itself changes by over 10%, or whose best doping isn't settled.", "The undoped crystal's own electrons and holes change the coefficient by 10 μV/K or more up to 10¹⁸ per cm³ at 900 K, and the second set's often at heavier doping and lower temperature too. Those values hang on the gap, and on giving electrons and holes the same relaxation time.", "The undoped values hang on the gap, and the coefficient above all on the assumption that electrons and holes have the same relaxation time. At 600 K they hold only for a perfect crystal, since a real one's defects can outnumber so few carriers. At 300 K so few carriers cross the gap that they aren't given.", "A Seebeck coefficient is also null where the Fermi level would lie over 0.5 eV beyond the gap, which wasn't calculated.", "The remaining notes are on the crystal's structure and ground state.", "The ground state's band edges weren't searched for again with spin–orbit coupling, so its gap with that may be too wide."]}, "run_times": {"this_property": ["Our DFT code, r²SCAN single point, 2 runs (4 atoms): 6 s (75 k-points) and 10 s (338 k-points) on 4 vCPUs (Intel Xeon).", "Our DFT code, r²SCAN single point with band energies, 6 runs (4 atoms, 196 k-points): from 5 s (bands at 8 k-points) to 22 s (bands at 99 k-points) on 4 vCPUs (Intel Xeon), summing to 82 s.", "Gaussian-process model of a hybrid's correction to the bands, 3 runs: 2 s each on 4 vCPUs (AMD EPYC), summing to 6 s.", "Our DFT code, HSE06 single point with band energies, 2 runs (4 atoms, 50 k-points, light settings): 74 s (bands at 20 k-points) and 88 s (bands at 28 k-points) on 16 vCPUs.", "Our DFT code, r²SCAN single point with band energies, 4 runs (4 atoms, 196 k-points): from 14 s (bands at 211 k-points) to 16 s (bands at 212 k-points) on 16 vCPUs (Intel Xeon), summing to 61 s.", "BoltzTraP2, band interpolation and Boltzmann transport, 3 runs (4 atoms, 6 bands): from 18 s (626 irreducible k-points) to 28 s (1,230 irreducible k-points) on 4 vCPUs (Intel Xeon), summing to 69 s.", "BoltzTraP2, band interpolation and search for valleys (4 atoms, 6 bands, 390 irreducible k-points): 6 s on 4 vCPUs (Intel Xeon).", "Together these used 71 vCPU-minutes."]}}